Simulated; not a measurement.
{"formula": "PdNF", "space_group": "P-1", "property": "phonon spectrum", "method": {"name": "harmonic phonons by finite displacements in r²SCAN+rVV10", "program": "The DFT code for the forces and phonopy 4.13 for the interpolation, with our own scripts for the force constants and sums", "known_error": "In our tests on crystals that r²SCAN makes metals without moments, the entropy at 298 K was typically 2% from the measured one and at worst 13% too low (13 crystals), the highest optical frequency at Γ, without any longitudinal shift, typically 4% and at worst 14% (14), and the zone's boundary wasn't tested."}, "notes": ["The force constants are from frozen waves at 12 distinct wavevectors, on a superlattice that is at least 10 Å across. The softest waves were calculated again with more k-points.", "The electrons are smeared by 0.15 eV, which weakens any anomaly that comes from the Fermi surface.", "The sums over the modes are given whether or not the crystal survives to each temperature, and leave out anharmonicity, thermal expansion and the electrons' part.", "The k-points can move a metal's low modes far: in our tests a denser mesh raised one by half in one metal, and made a large imaginary one real in another.", "An instability that the Fermi surface causes between the calculated wavevectors could be missed, as could a weak one to a uniform strain.", "The Debye temperature is that of a Debye spectrum with the same mean frequency, and can lie far from the usual one, which rests on the sound waves.", "Wavevectors q are in the reciprocal axes of the conventional cell."], "caution": "Some of these results are doubtful; see the notes after them.", "values": {"has_imaginary_modes": false, "highest_frequency_cm-1": 2259, "optical_frequencies_at_gamma_cm-1": [106, 106, 121, 208, 216, 229, 262, 307, 312, 410, 411, 440, 477, 552, 2259], "frequencies_at_zone_boundary_cm-1": {"q = (0, 0, 1/2)": [30, 54, 63, 109, 119, 130, 172, 173, 227, 269, 289, 348, 405, 433, 443, 446, 567, 2258], "q = (1/2, 1/2, 0)": [32, 45, 102, 118, 134, 160, 210, 230, 256, 282, 311, 314, 403, 414, 446, 467, 548, 2233], "q = (0, 1/2, 0)": [44, 60, 68, 103, 144, 145, 167, 191, 217, 266, 305, 320, 411, 446, 448, 457, 556, 2258], "q = (0, 1/2, 1/2)": [60, 62, 64, 96, 121, 126, 169, 197, 225, 231, 302, 358, 407, 435, 441, 455, 575, 2258], "q = (1/2, 1/2, 1/2)": [64, 100, 117, 118, 157, 161, 176, 184, 251, 275, 290, 350, 417, 430, 434, 448, 563, 2233], "q = (1/2, 0, 1/2)": [68, 90, 108, 126, 159, 167, 174, 200, 229, 268, 306, 356, 417, 434, 440, 447, 564, 2235], "q = (1/2, 0, 0)": [77, 94, 108, 124, 157, 161, 178, 189, 256, 283, 309, 314, 417, 434, 448, 455, 553, 2235]}, "dispersion_cm-1": {"(ζ, 0, 0)": {"ζ = 0": [0, 0, 0, 106, 106, 121, 208, 216, 229, 262, 307, 312, 410, 411, 440, 477, 552, 2259], "ζ = 1/8*": [26, 28, 45, 103, 115, 131, 205, 224, 228, 260, 300, 320, 410, 414, 442, 473, 552, 2255], "ζ = 1/4": [50, 58, 82, 105, 128, 152, 195, 215, 244, 263, 299, 323, 413, 420, 446, 464, 552, 2246], "ζ = 3/8*": [69, 84, 107, 110, 144, 166, 182, 199, 253, 276, 304, 319, 416, 429, 448, 457, 553, 2238], "ζ = 1/2": [77, 94, 108, 124, 157, 161, 178, 189, 256, 283, 309, 314, 417, 434, 448, 455, 553, 2235]}, "(0, ζ, 0)": {"ζ = 0": [0, 0, 0, 106, 106, 121, 208, 216, 229, 262, 307, 312, 410, 411, 440, 477, 552, 2259], "ζ = 1/8*": [11, 24, 42, 93, 112, 125, 204, 216, 225, 263, 307, 312, 411, 415, 441, 475, 553, 2258], "ζ = 1/4*": [23, 45, 79, 84, 109, 135, 193, 213, 217, 266, 307, 315, 411, 425, 443, 471, 554, 2258], "ζ = 3/8*": [35, 62, 68, 105, 121, 142, 180, 198, 217, 266, 306, 318, 411, 438, 445, 464, 555, 2258], "ζ = 1/2": [44, 60, 68, 103, 144, 145, 167, 191, 217, 266, 305, 320, 411, 446, 448, 457, 556, 2258]}, "(0, 0, ζ)": {"ζ = 0": [0, 0, 0, 106, 106, 121, 208, 216, 229, 262, 307, 312, 410, 411, 440, 477, 552, 2259], "ζ = 1/8*": [7, 17, 38, 97, 108, 124, 204, 217, 221, 263, 300, 322, 409, 416, 440, 472, 555, 2258], "ζ = 1/4*": [15, 34, 70, 88, 109, 128, 192, 202, 222, 266, 294, 335, 407, 424, 440, 461, 561, 2258], "ζ = 3/8*": [25, 48, 68, 106, 109, 130, 179, 183, 225, 268, 290, 345, 406, 430, 443, 449, 566, 2258], "ζ = 1/2": [30, 54, 63, 109, 119, 130, 172, 173, 227, 269, 289, 348, 405, 433, 443, 446, 567, 2258]}}, "density_of_states": {"bin_width_cm-1": 200, "percent_of_modes": [41, 26, 28, 0, 0, 0, 0, 0, 0, 0, 0, 6]}, "mean_frequency_cm-1": 370, "mean_frequency_by_element_cm-1": {"Pd": 169, "N": 670, "F": 272}, "debye_temperature_of_the_mean_frequency_K": 710, "widest_gap_cm-1": 1658, "branch_groups": [{"branches": 12, "range_cm-1": [0, 358], "kinetic_energy_percent": {"Pd": 45, "F": 36, "N": 19}}, {"branches": 4, "range_cm-1": [403, 477], "kinetic_energy_percent": {"N": 49, "F": 42}}, {"branches": 1, "range_cm-1": [548, 575], "kinetic_energy_percent": {"N": 78, "Pd": 17}}, {"branches": 1, "range_cm-1": [2233, 2259], "kinetic_energy_percent": {"N": 100}}], "zero_point_energy_meV_per_atom": 68.9, "vibrational_free_energy_meV_per_atom": {"50 K": 68, "100 K": 66, "200 K": 52, "298 K": 30, "600 K": -75, "1000 K": -270}, "vibrational_entropy_J_per_K_mol_atoms": {"50 K": 2.9, "100 K": 8.1, "200 K": 17.8, "298 K": 25.3, "600 K": 40.4, "1000 K": 52.4}, "isochoric_heat_capacity_J_per_K_mol_atoms": {"50 K": 5.0, "100 K": 10.6, "200 K": 17.3, "298 K": 20.1, "600 K": 22.8, "1000 K": 23.8}, "isochoric_specific_heat_at_298_K_J_per_g_K": 0.433, "mean_on_site_force_constant_N_per_m": {"Pd": 275, "N": 794, "F": 103}, "rms_displacement_along_one_axis_at_298_K_Å": null, "rms_displacement_along_one_axis_at_0_K_Å": null, "rms_displacement_by_axis_at_298_K_Å": null}, "structure": {"cell": {"a": 3.085, "b": 5.086, "c": 5.495, "alpha": 83.25, "beta": 75.62, "gamma": 78.21}, "sites": [["Pd", "2i", 0.2125, 0.2888, 0.099], ["N", "2i", 0.0389, 0.4538, 0.4086], ["F", "2i", 0.419, 0.1053, 0.7792]], "relaxed_in": "r²SCAN+rVV10", "starting_structure": "a calculated one from the Alexandria database"}, "ground_state": {"method": "r²SCAN+rVV10", "program": "dft", "energy_above_hull_meV_per_atom": 111, "magnetic_order": "none"}, "notes_on_the_results": {"notes": ["No mode is imaginary at the wavevectors that were calculated. Between them the interpolation dips to 46i cm⁻¹ in a few modes, which is probably its own error. Calculated directly at q = (1/4, 1/4, 0), where it gave 45i, the lowest mode is 23 cm⁻¹.", "The zone's boundary is listed only where a wave doubles the cell. The softest mode there has 75% of its kinetic energy on Pd and 24% on F, and moves the atoms mostly along a. F moves furthest.", "The displacements are unsettled and may be far off, and the sums at 50 to 200 K are less sure than the rest, since they rest on the longest waves, which the interpolation makes too soft.", "It's calculated as a metal, without LO–TO splitting, so if the real crystal has a gap, the top of each band of modes may be too low.", "The dispersion's lines are in the reciprocal axes of the conventional cell, and run from Γ up to the wave that doubles the primitive cell. A point with * is interpolated, which is least sure for the lowest branches, and can make a real mode imaginary. Here the interpolation may well make the lowest modes too soft."]}, "run_times": {"this_property": ["r²SCAN+rVV10 single point, 147 runs: from 9 s (6 atoms, 1,200 k-points) to 2.9 min (24 atoms, 300 k-points) on 16 vCPUs, summing to 1.9 h.", "phonopy, phonon spectrum and thermal properties from given force constants (6 atoms): 2 s on 4 vCPUs (Intel Xeon).", "phonopy, phonon density of states from given force constants (6 atoms): 1 s on 4 vCPUs (Intel Xeon).", "phonopy, phonon dispersion from given force constants (6 atoms): 1 s on 4 vCPUs (Intel Xeon).", "Together these used 31 vCPU-hours."]}}